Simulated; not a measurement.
{"formula": "Cs2Bi2ZnSe5", "space_group": "Pnma", "property": "effective masses", "method": {"name": "r²SCAN+rVV10 without spin–orbit coupling or phonons, as the bare bands' conductivity masses, averaged over each edge's carriers at 300 K", "program": "The DFT code and BoltzTraP2 26.3.1", "known_error": "Without spin–orbit coupling, masses in compounds of Tl, Pb, Bi, Po or At can be far off, and in our tests on two lead chalcogenides were about four times the measured ones or more."}, "notes": ["A carrier's mass is the harmonic mean over directions.", "The distance to the next band is the least at one k-point, among the states within 0.1 eV of the edge.", "Spin–orbit coupling on its heavy atoms can change the masses markedly.", "Coordinates of k are in the reciprocal axes of the conventional cell.", "The remaining notes are on the crystal's structure and ground state.", "Without spin–orbit coupling, the gap in r²SCAN+rVV10 of a compound of Pb, Bi or Po can be far wider than the real one, as it is in PbTe and Bi₂Te₃.", "With spin–orbit coupling a gap in r²SCAN+rVV10 is usually too narrow, so it needn't be nearer the real one than the gap without."], "caution": "Some of these results are doubtful; see the notes after them.", "structure": {"cell": {"a": 16.406, "b": 4.238, "c": 18.749}, "sites": [["Cs", "4c", 0.0049, 0.25, 0.1233], ["Cs", "4c", 0.46, 0.25, 0.8821], ["Bi", "4c", 0.253, 0.25, 0.5174], ["Bi", "4c", 0.2922, 0.25, 0.1985], ["Zn", "4c", 0.2034, 0.25, 0.8562], ["Se", "4c", 0.1041, 0.25, 0.7564], ["Se", "4c", 0.1362, 0.25, 0.9732], ["Se", "4c", 0.2134, 0.25, 0.3453], ["Se", "4c", 0.3214, 0.25, 0.6524], ["Se", "4c", 0.3674, 0.25, 0.0601]], "relaxed_in": "r²SCAN+rVV10", "starting_structure": "a measured one from the Crystallography Open Database"}, "values": {"electron_mass_mₑ": 0.41, "electron_masses_by_direction_mₑ": {"along c": 0.16, "along b": 0.82, "along a": 23}, "electron_density_of_states_mass_mₑ": 1.2, "effective_density_of_conduction_states_at_300_K_per_cm3": 3.3e+19, "conduction_bottom_at": "near k = (0.33, 0, 0)", "distance_to_the_next_conduction_band_eV": 0.0, "hole_mass_mₑ": 1.3, "hole_masses_by_direction_mₑ": {"along c": 0.8, "along b": 0.94, "along a": 18}, "hole_density_of_states_mass_mₑ": 2.9, "effective_density_of_valence_states_at_300_K_per_cm3": 1.2e+20, "valence_top_at": "near k = (0, 0.18, 0)", "distance_to_the_next_valence_band_eV": 0.0}, "ground_state": {"method": "r²SCAN+rVV10", "program": "dft", "energy_above_hull_meV_per_atom": 0, "magnetic_order": "none"}, "notes_on_the_results": {"notes": ["HSE06 puts the conduction bottom at Γ, so the electrons' masses may differ from these.", "The remaining notes are on the crystal's structure and ground state.", "The ground state's band edges weren't searched for again with spin–orbit coupling, so its gap with that may be too wide."]}, "run_times": {"this_property": ["r²SCAN+rVV10 single point with band energies, 7 runs (40 atoms, 8 k-points): from 25 s (bands at 18 k-points) to 5.3 min (bands at 320 k-points) on 16 vCPUs, summing to 18 min.", "BoltzTraP2, band interpolation and Boltzmann transport (40 atoms, 12 bands, 539 irreducible k-points): 15 s on 4 vCPUs (AMD EPYC).", "Together these used 4.8 vCPU-hours."]}}